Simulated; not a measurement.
{"material": "amorphous Al₀.₅B₀.₅O₀.₉₁N₀.₃₉ on GaN", "family": "amorphous insulators on GaN and silicon carbide", "design": {"channel": "GaN", "host": "Al", "guest": "B", "share": 0.5, "nitrogen": 0.3}, "what": "one cell of amorphous Al₀.₅B₀.₅O₀.₉₁N₀.₃₉", "formula": "Al29B29N22O54", "method": "Quenched from the melt with the learned potential PET-MAD, which also gave the vibrations, and relaxed with its cell in r²SCAN (our DFT code). The gap with vibrations is from one snapshot, so its difference from the gap at rest is noisy. A gap is at Γ. It passes over one filled level for every 20 anions, and up to as many empty ones that are spread over fewer than ten atoms. The optical permittivity is from r²SCAN in VASP.", "check_against_measurements": {"summary": "Barriers for holes were compared with 18 photoemission values from three groups, mostly of simple oxides on GaN. A change of insulator within one group's values was 0.63 eV off, against 1.03 eV for predicting no change, but among the metal oxides alone it was hardly better than predicting no change. Barriers for electrons failed the same check (1.6 eV off, no better than no change), and oxynitrides, the interface's own dipole and the other properties are unchecked.", "properties": {"barrier for holes": {"bar": "missed, with an error in a change of 0.63 eV, where 0.5 was allowed and predicting no change gives 1.03", "least_change_taken_as_resolved": "0.65 eV"}}, "failed": {"barrier for electrons": "an error in a change of 1.63 eV, against a bar of 0.50 and 1.60 for predicting no change"}}, "known_limit": "Against 12 measured cases on GaN and SiC, ten of this method's conduction edges were within about 0.8 eV, as often high as low. MgO's was about 3 eV too low, and that of an oxide of Al and Ti 1.5 eV too high. So a change in the barrier for electrons between insulators was no better than predicting none.", "caveats": ["By our own rule, a cell is partly crystallised if its cations' strongest Bragg peak is over half a perfect crystal's. Glassy ones have 0.15 to 0.4 of it, and some lie between.", "The hybrid's gaps of these glasses can miss those of real films by about 2 eV either way. Silica's is 9.9 eV against a measured 8.9 (Afanas'ev and Stesmans, 2000), and MgO's barriers on GaN are 2.3 eV for holes and 0.1 for electrons, against a measured 1.2 and 2.8 (Supardan and colleagues, 2019)."], "quench_ps": 14.1, "partly_crystallised": false, "density_g_cm3": 2.194, "optical_permittivity_zz": 2.627, "gap_ev": {"r2scan": 4.324, "hse06": 5.25, "dielectric_dependent_pbe0": 7.137, "dielectric_dependent_pbe0_with_vibrations": 6.89}, "cations": {"Al": {"anions_around": 4.207, "median_bond_angstrom": 1.816}, "B": {"anions_around": 2.759, "median_bond_angstrom": 1.388}}, "largest_force_left_ev_angstrom": 0.031, "structure_from_learned_potential": {"lattice_angstrom": [[11.943, 0.0, 0.0], [0.0, 11.943, 0.0], [0.0, 0.0, 11.943]], "sites_fractional": [["B", 0.3606, 0.9321, 0.4312], ["O", 0.0358, 0.1093, 0.8368], ["O", 0.1013, 0.3996, 0.5889], ["B", 0.2777, 0.0194, 0.2657], ["Al", 0.6355, 0.1915, 0.0818], ["O", 0.6203, 0.1033, 0.2007], ["O", 0.5731, 0.8415, 0.6425], ["N", 0.9849, 0.5824, 0.0934], ["O", 0.8798, 0.7811, 0.2346], ["N", 0.3275, 0.4728, 0.6122], ["B", 0.6609, 0.6422, 0.2811], ["O", 0.5328, 0.9136, 0.2716], ["B", 0.8325, 0.0818, 0.0176], ["Al", 0.131, 0.8904, 0.4137], ["Al", 0.4568, 0.4218, 0.5666], ["O", 0.6282, 0.4548, 0.7957], ["B", 0.0635, 0.0393, 0.9246], ["B", 0.3883, 0.985, 0.7658], ["B", 0.9898, 0.0802, 0.7349], ["O", 0.7997, 0.5289, 0.1222], ["B", 0.5608, 0.8714, 0.5372], ["B", 0.1893, 0.6431, 0.835], ["O", 0.5841, 0.1632, 0.386], ["O", 0.8945, 0.7923, 0.7977], ["B", 0.0693, 0.6181, 0.3765], ["Al", 0.6808, 0.5266, 0.492], ["N", 0.2098, 0.5535, 0.7622], ["Al", 0.5619, 0.569, 0.7179], ["B", 0.1504, 0.3502, 0.0526], ["N", 0.017, 0.3547, 0.7785], ["Al", 0.0174, 0.8115, 0.2387], ["O", 0.2909, 0.8937, 0.9705], ["O", 0.1703, 0.2786, 0.144], ["N", 0.7801, 0.1689, 0.316], ["N", 0.4174, 0.6052, 0.754], ["Al", 0.0094, 0.2914, 0.6368], ["O", 0.929, 0.7721, 0.5668], ["B", 0.4387, 0.2418, 0.9557], ["O", 0.0867, 0.811, 0.1083], ["O", 0.9191, 0.9849, 0.732], ["N", 0.1561, 0.5897, 0.4581], ["Al", 0.3115, 0.2313, 0.1664], ["O", 0.6288, 0.5482, 0.0117], ["O", 0.9784, 0.5874, 0.7098], ["N", 0.393, 0.5058, 0.1022], ["N", 0.6521, 0.1744, 0.7916], ["O", 0.4682, 0.3493, 0.4379], ["O", 0.6877, 0.9213, 0.839], ["B", 0.0329, 0.3278, 0.884], ["Al", 0.084, 0.4812, 0.7167], ["B", 0.394, 0.7022, 0.814], ["N", 0.0961, 0.7422, 0.3576], ["N", 0.0087, 0.1387, 0.6333], ["B", 0.4062, 0.423, 0.1753], ["Al", 0.8976, 0.6389, 0.5991], ["Al", 0.6035, 0.811, 0.7809], ["O", 0.6877, 0.1582, 0.579], ["Al", 0.0417, 0.1927, 0.1059], ["Al", 0.9763, 0.8531, 0.6753], ["B", 0.775, 0.813, 0.2098], ["O", 0.2196, 0.7913, 0.516], ["O", 0.5409, 0.9534, 0.0203], ["N", 0.3979, 0.3368, 0.2437], ["B", 0.3772, 0.3524, 0.3647], ["O", 0.0329, 0.1348, 0.2417], ["N", 0.2937, 0.9432, 0.7278], ["O", 0.8918, 0.3246, 0.5547], ["Al", 0.7037, 0.5584, 0.883], ["Al", 0.6099, 0.9546, 0.1544], ["O", 0.6395, 0.8792, 0.4501], ["O", 0.0973, 0.0733, 0.0304], ["O", 0.4774, 0.0204, 0.8101], ["Al", 0.0989, 0.6707, 0.0475], ["Al", 0.1706, 0.9293, 0.0581], ["O", 0.7487, 0.9119, 0.1583], ["Al", 0.5078, 0.6087, 0.1012], ["Al", 0.5689, 0.312, 0.7782], ["N", 0.0813, 0.9652, 0.5405], ["N", 0.0943, 0.6786, 0.8954], ["O", 0.7039, 0.306, 0.1258], ["O", 0.2741, 0.3774, 0.4012], ["O", 0.5312, 0.1722, 0.9839], ["O", 0.9851, 0.5564, 0.3371], ["B", 0.0132, 0.0587, 0.3169], ["B", 0.6838, 0.5375, 0.1168], ["O", 0.8863, 0.0007, 0.9594], ["B", 0.6749, 0.1595, 0.6847], ["O", 0.8863, 0.1601, 0.0854], ["Al", 0.433, 0.8514, 0.9928], ["Al", 0.2071, 0.8589, 0.8412], ["N", 0.8459, 0.5876, 0.9246], ["B", 0.6574, 0.1438, 0.3065], ["B", 0.172, 0.7067, 0.4532], ["B", 0.5489, 0.9002, 0.3787], ["O", 0.0966, 0.9302, 0.9115], ["Al", 0.8255, 0.2614, 0.1897], ["O", 0.1142, 0.8279, 0.7213], ["O", 0.5331, 0.3113, 0.632], ["Al", 0.9524, 0.6602, 0.8419], ["Al", 0.6019, 0.053, 0.8985], ["O", 0.0399, 0.9468, 0.3059], ["Al", 0.8375, 0.9202, 0.8465], ["B", 0.8814, 0.5709, 0.0365], ["Al", 0.9383, 0.4986, 0.2109], ["O", 0.2822, 0.7236, 0.8425], ["O", 0.2084, 0.4437, 0.0313], ["N", 0.0563, 0.3067, 0.9911], ["O", 0.6492, 0.6683, 0.7899], ["Al", 0.1943, 0.8976, 0.6215], ["O", 0.7838, 0.5612, 0.5852], ["O", 0.2396, 0.9614, 0.1792], ["B", 0.0165, 0.0653, 0.5356], ["O", 0.7186, 0.0939, 0.0021], ["O", 0.6862, 0.7429, 0.2303], ["O", 0.931, 0.354, 0.2129], ["O", 0.3521, 0.2386, 0.0269], ["N", 0.2686, 0.9612, 0.3776], ["B", 0.3184, 0.5413, 0.7082], ["O", 0.468, 0.7883, 0.8498], ["O", 0.5575, 0.5324, 0.5761], ["N", 0.7015, 0.3739, 0.4671], ["Al", 0.2156, 0.4568, 0.5107], ["O", 0.678, 0.6257, 0.3898], ["O", 0.4663, 0.7398, 0.0733], ["Al", 0.5974, 0.2607, 0.4962], ["O", 0.3205, 0.1228, 0.2596], ["B", 0.8606, 0.1361, 0.3851], ["O", 0.4503, 0.3047, 0.8629], ["N", 0.6104, 0.5604, 0.2062], ["B", 0.7997, 0.3516, 0.5119], ["B", 0.2748, 0.5286, 0.0742], ["N", 0.4601, 0.901, 0.4697], ["N", 0.9571, 0.0939, 0.4268], ["O", 0.2337, 0.6303, 0.0882]]}, "structure_after_r2scan": {"lattice_angstrom": [[12.019, -0.145, -0.226], [-0.145, 11.785, -0.047], [-0.226, -0.047, 12.125]], "sites_fractional": [["B", 0.368, 0.924, 0.4228], ["O", 0.0362, 0.1137, 0.8325], ["O", 0.0858, 0.4019, 0.5837], ["B", 0.2871, 0.0315, 0.2629], ["Al", 0.6361, 0.1782, 0.0901], ["O", 0.6287, 0.0824, 0.203], ["O", 0.5682, 0.8362, 0.647], ["N", 0.9988, 0.5824, 0.0834], ["O", 0.8974, 0.7937, 0.209], ["N", 0.3159, 0.4616, 0.6187], ["B", 0.6641, 0.6439, 0.3025], ["O", 0.5389, 0.8929, 0.279], ["B", 0.8329, 0.0849, 0.0142], ["Al", 0.1441, 0.8999, 0.4091], ["Al", 0.4428, 0.4059, 0.5774], ["O", 0.6243, 0.448, 0.8037], ["B", 0.067, 0.0472, 0.9213], ["B", 0.3841, 0.986, 0.7702], ["B", 0.9888, 0.0813, 0.731], ["O", 0.8127, 0.5369, 0.1172], ["B", 0.5605, 0.8653, 0.5425], ["B", 0.1868, 0.6444, 0.8295], ["O", 0.5878, 0.1561, 0.3801], ["O", 0.8898, 0.7927, 0.7996], ["B", 0.0719, 0.6232, 0.3742], ["Al", 0.657, 0.5204, 0.4974], ["N", 0.2011, 0.5504, 0.7608], ["Al", 0.5519, 0.5591, 0.728], ["B", 0.1567, 0.3565, 0.0432], ["N", 0.0056, 0.3555, 0.7733], ["Al", 0.0335, 0.8177, 0.2314], ["O", 0.292, 0.892, 0.9673], ["O", 0.1743, 0.288, 0.1365], ["N", 0.7841, 0.1691, 0.3167], ["N", 0.4103, 0.5948, 0.7624], ["Al", 0.998, 0.29, 0.6328], ["O", 0.9188, 0.7781, 0.5675], ["B", 0.4426, 0.2406, 0.9633], ["O", 0.1036, 0.8163, 0.1061], ["O", 0.9136, 0.9861, 0.7303], ["N", 0.1509, 0.5957, 0.4643], ["Al", 0.3127, 0.2418, 0.1704], ["O", 0.6378, 0.5631, 0.011], ["O", 0.9703, 0.5913, 0.705], ["N", 0.404, 0.5141, 0.1029], ["N", 0.6478, 0.1684, 0.7952], ["O", 0.449, 0.3308, 0.4493], ["O", 0.6854, 0.9189, 0.8411], ["B", 0.0297, 0.3317, 0.8775], ["Al", 0.0725, 0.4823, 0.7107], ["B", 0.3901, 0.6978, 0.8134], ["N", 0.1041, 0.7478, 0.3545], ["N", 0.0084, 0.1364, 0.6297], ["B", 0.4086, 0.4379, 0.1835], ["Al", 0.8899, 0.6411, 0.5924], ["Al", 0.5998, 0.8068, 0.7831], ["O", 0.661, 0.1412, 0.5841], ["Al", 0.0415, 0.2031, 0.1028], ["Al", 0.9648, 0.8514, 0.682], ["B", 0.7867, 0.7952, 0.2201], ["O", 0.2239, 0.7999, 0.5177], ["O", 0.5411, 0.9543, 0.0192], ["N", 0.3922, 0.3556, 0.2538], ["B", 0.3642, 0.3549, 0.3709], ["O", 0.0345, 0.1446, 0.2366], ["N", 0.2874, 0.9461, 0.7325], ["O", 0.8757, 0.3156, 0.5542], ["Al", 0.7054, 0.5569, 0.8835], ["Al", 0.6009, 0.9291, 0.1555], ["O", 0.6421, 0.875, 0.4632], ["O", 0.0979, 0.083, 0.0272], ["O", 0.4763, 0.0158, 0.8153], ["Al", 0.1102, 0.6763, 0.0404], ["Al", 0.1798, 0.9387, 0.0533], ["O", 0.7239, 0.8598, 0.1507], ["Al", 0.5207, 0.6189, 0.0993], ["Al", 0.5632, 0.3027, 0.7842], ["N", 0.098, 0.9785, 0.5292], ["N", 0.0975, 0.6881, 0.889], ["O", 0.7021, 0.2976, 0.1364], ["O", 0.263, 0.3834, 0.4025], ["O", 0.5335, 0.1698, 0.9874], ["O", 0.9898, 0.5604, 0.3269], ["B", 0.0224, 0.0671, 0.3114], ["B", 0.6997, 0.5589, 0.1139], ["O", 0.8851, 0.0054, 0.9555], ["B", 0.6587, 0.1483, 0.6888], ["O", 0.8879, 0.1643, 0.083], ["Al", 0.4326, 0.8521, 0.988], ["Al", 0.2008, 0.8578, 0.8401], ["N", 0.851, 0.5837, 0.9194], ["B", 0.6623, 0.1349, 0.3066], ["B", 0.1739, 0.7132, 0.4557], ["B", 0.5539, 0.8866, 0.3858], ["O", 0.1002, 0.9374, 0.9102], ["Al", 0.8299, 0.2608, 0.1902], ["O", 0.1049, 0.8351, 0.7167], ["O", 0.5206, 0.2975, 0.6405], ["Al", 0.9522, 0.6609, 0.8386], ["Al", 0.6015, 0.0508, 0.9023], ["O", 0.0555, 0.9559, 0.2987], ["Al", 0.8336, 0.9227, 0.8448], ["B", 0.8926, 0.5722, 0.0293], ["Al", 0.9483, 0.5022, 0.2], ["O", 0.2803, 0.7251, 0.8326], ["O", 0.2218, 0.4469, 0.0206], ["N", 0.0585, 0.3145, 0.9837], ["O", 0.6458, 0.6637, 0.7908], ["Al", 0.1899, 0.9028, 0.6226], ["O", 0.7806, 0.5583, 0.5634], ["O", 0.2599, 0.9845, 0.1652], ["B", 0.025, 0.0696, 0.5293], ["O", 0.7192, 0.0913, 0.004], ["O", 0.7423, 0.7303, 0.3036], ["O", 0.9391, 0.3555, 0.201], ["O", 0.364, 0.243, 0.0394], ["N", 0.2815, 0.9582, 0.3633], ["B", 0.3092, 0.5323, 0.7128], ["O", 0.4674, 0.7836, 0.8515], ["O", 0.5457, 0.5199, 0.5897], ["N", 0.6814, 0.3662, 0.4761], ["Al", 0.2043, 0.4572, 0.5125], ["O", 0.6157, 0.6105, 0.3957], ["O", 0.4777, 0.7523, 0.0789], ["Al", 0.5812, 0.2466, 0.4979], ["O", 0.3163, 0.1419, 0.2737], ["B", 0.869, 0.1384, 0.3818], ["O", 0.4476, 0.2982, 0.8679], ["N", 0.6326, 0.5885, 0.1994], ["B", 0.782, 0.3466, 0.5167], ["B", 0.2872, 0.5349, 0.0662], ["N", 0.462, 0.888, 0.4695], ["N", 0.9683, 0.0993, 0.4193], ["O", 0.2464, 0.6376, 0.0759]]}, "run_times": ["r²SCAN and HSE06 on the channel's crystal in our DFT code (4 atoms): 11 s on 16 vCPUs (Intel Xeon).", "melt, quench and vibrations of the glass with PET-MAD, 6 runs (134 atoms): 3,518 to 6,356 s each on 4 vCPUs (AMD EPYC).", "r²SCAN relaxation of the glass in our DFT code, 6 runs (134 atoms): 129 to 418 s each on 16 vCPUs (AMD EPYC, Intel Xeon).", "levels of the glass in our DFT code, once with HSE06 and twice with dielectric-dependent PBE0, 6 runs (134 atoms): 173 to 423 s each on 16 vCPUs (AMD EPYC, Intel Xeon).", "melt and quench of the insulator on the channel with PET-MAD, 10 runs (319 atoms): 717 to 1,908 s each on 16 vCPUs (AMD EPYC, Intel Xeon).", "r²SCAN relaxation of the stack in our DFT code, 10 runs (409 atoms): 470 to 1,843 s each on 16 vCPUs (AMD EPYC, Intel Xeon)."]}